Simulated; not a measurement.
{"formula": "LiTaMo2O6", "space_group": "R3", "property": "a calculation that gave no result", "of": {"calculation": "magnetocrystalline anisotropy", "settings": {"functional": "r2SCAN", "self-consistent": false}}, "method": {"name": "magnetocrystalline anisotropy, for the crystal as relaxed in r²SCAN+U (U = 2.7 eV on Mo)", "program": "our DFT code"}, "notes": ["The remaining notes are on the crystal's structure and ground state.", "In r²SCAN+U, our DFT code puts Mo₂O₃, of which our lists have no measured sample, 0.2 eV per Mo below a mixture of Mo and MoO₂, with the metal at its fitted energy. VASP, whose U acts on other orbitals, puts it 0.1 eV above. So the energy of a reaction in which trivalent Mo changes its valence is unsure by a few tenths of an eV per Mo, which can bear on the energy above the hull.", "The gap in r²SCAN+U may be too narrow, but a U on Mo or W can also open a gap in a crystal that is really a metal.", "r²SCAN+U can choose the wrong magnetic order, or give one to a crystal that really has none."], "structure": {"cell": {"a": 5.285, "c": 14.717}, "sites": [["Li", "3a", 0, 0, 0], ["Ta", "3a", 0, 0, 0.4573], ["Mo", "3a", 0, 0, 0.2606], ["Mo", "3a", 0, 0, 0.7614], ["O", "9b", 0.0056, 0.3301, 0.5142], ["O", "9b", 0.0062, 0.7132, 0.3605]], "relaxed_in": "r²SCAN+U (U = 2.7 eV on Mo)", "starting_structure": "a calculated one from the Alexandria database"}, "ground_state": {"method": "r²SCAN+U", "program": "our DFT code", "energy_above_hull_meV_per_atom": 55, "magnetic_order": "antiferromagnetic"}, "notes_on_the_results": {"notes": ["The anisotropy is not settled, since the spins' response to spin–orbit coupling could not be solved in second variation. Self-consistent runs, which don't need that response, weren't made."]}, "run_times": {"this_calculation": ["Our DFT code, r²SCAN single point with force-theorem magnetic anisotropy, stopped by an error (20 atoms, 49 k-points, spin-polarised): 25 s on 16 vCPUs (Intel Xeon).", "Our DFT code, r²SCAN single point (20 atoms, 49 k-points, spin-polarised): 48 s on 4 vCPUs (Intel Xeon).", "pymatgen, Ewald sums of magnetic dipoles: 1 s on 4 vCPUs (Intel Xeon).", "Together these used 9.9 vCPU-minutes."]}}